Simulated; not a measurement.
{"formula": "La3Co2ScO9", "space_group": "P-3m1", "property": "lattice thermal conductivity", "of": {"temperature_K": 300}, "method": {"name": "harmonic phonons by finite displacements in r²SCAN+U", "program": "Our DFT code for the forces and phonopy 4.13 for the interpolation, with our own scripts for the force constants and sums", "known_error": "In our tests of r²SCAN, 11 of 136 crystals with a measured structure had an imaginary mode, and in 7 crystals whose lowest mode was at 20i to 73i cm⁻¹, VASP's lay within 9 cm⁻¹ of it."}, "notes": ["The remaining notes are on the crystal's structure and ground state.", "In a compound of low-spin Fe, Co or Ni without moments, the gap in r²SCAN+U can be too wide as well as too narrow."], "caution": "Some of these results are doubtful; see the notes after them.", "structure": {"cell": {"a": 5.455, "c": 6.738}, "sites": [["La", "1a", 0, 0, 0], ["La", "2d", "1/3", "2/3", 0.313], ["Co", "2d", "1/3", "2/3", 0.8347], ["Sc", "1b", 0, 0, 0.5], ["O", "3e", 0.5, 0, 0], ["O", "6i", 0.1724, 0.8276, 0.6775]], "relaxed_in": "r²SCAN+U (U = 2.3 eV on Co)", "starting_structure": "a calculated one from the Alexandria database"}, "values": {"conductivity_W_per_m_K": null}, "ground_state": {"method": "r²SCAN+U", "program": "our DFT code", "energy_above_hull_meV_per_atom": 35, "magnetic_order": "none"}, "notes_on_the_results": {"notes": ["No conductivity was calculated, since the Boltzmann equation needs every phonon to be real.", "There are imaginary modes at 4 of the 4 wavevectors that were calculated. The lowest calculated mode is 185i cm⁻¹ at A. It has 100% of its kinetic energy on O, and moves the atoms mostly perpendicular to c. O moves furthest. So the crystal would distort at 0 K, unless zero-point motion prevents it. Heat can make such a structure stable, which harmonic phonons can't show."]}, "run_times": {"this_property": ["Our DFT code, r²SCAN+U single point (15 atoms, 144 k-points): 16 s on 4 vCPUs (Intel Xeon).", "Our DFT code, r²SCAN+U single point, 56 runs: from 11 s (15 atoms, 144 k-points) to 52 s (30 atoms, 72 k-points) on 16 vCPUs, summing to 28 min.", "Our DFT code, r²SCAN+U DFPT permittivity and Born charges with their ground state (15 atoms, 100 k-points, further k-points of its own for the field's response): 29 s on 16 vCPUs (Intel Xeon).", "phonopy, phonon spectrum and thermal properties from given force constants (15 atoms): 10 s on 4 vCPUs (Intel Xeon).", "phonopy, phonon density of states from given force constants (15 atoms): 4 s on 4 vCPUs (Intel Xeon).", "Together these used 7.6 vCPU-hours."]}}